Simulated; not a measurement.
{"formula": "K8BaSe6", "space_group": "I-42m", "property": "electric field gradients and quadrupole couplings", "method": {"name": "r²SCAN+rVV10", "program": "dft", "known_error": "In our tests on 74 crystals, 83 quadrupole couplings of various elements lay typically 10% from the measured ones, and within 25% four times in five, though small ones can be far off."}, "notes": ["The gradients are for atoms at rest. Vzz is the tensor's principal value of largest size. A coupling is the size of eQVzz/h, for the isotope's tabulated quadrupole moment Q (Stone, IAEA, INDC(NDS)-0833, 2021). A site's number counts its element's sites in the structure's order."], "caution": "Some of these results are doubtful; see the notes after them.", "structure": {"cell": {"a": 12.957, "c": 5.593}, "sites": [["K", "16j", 0.0898, 0.2797, 0.2612], ["Ba", "2a", 0, 0, 0], ["Se", "4c", 0, 0.5, 0], ["Se", "8i", 0.1552, 0.1552, 0.7586]], "relaxed_in": "r²SCAN+rVV10", "starting_structure": "a guess, made by putting other elements into a structure that a learned potential had relaxed, and scaling its cell"}, "values": {"sites": {"K": {"Vzz_1e21_V_per_m2": -0.32, "asymmetry": 0.59, "Vzz_axis": "at 24° to its shortest bond (to Se)", "isotope": "39K", "quadrupole_coupling_size_MHz": 0.466, "highest_NQR_line_MHz": 0.247}, "Ba": {"Vzz_1e21_V_per_m2": 11.0, "asymmetry": 0.0, "isotope": "137Ba", "quadrupole_coupling_size_MHz": 62.9, "highest_NQR_line_MHz": 31.5}, "Se1": {"Vzz_1e21_V_per_m2": 59.2, "asymmetry": 0.01}, "Se2": {"Vzz_1e21_V_per_m2": -3.42, "asymmetry": 0.19}}}, "ground_state": {"method": "r²SCAN+rVV10", "program": "dft", "energy_above_hull_meV_per_atom": 27, "magnetic_order": "none"}, "notes_on_the_results": {"notes": ["At K, a coarser mesh of k-points changes the gradient by 6%.", "At Ba, Se1 and Se2, a coarser mesh of k-points may change the gradient by up to a quarter, or by 0.04 × 10²¹ V/m² where it is small."]}, "run_times": {"this_property": ["r²SCAN+rVV10 single point with electric field gradients, 2 runs (15 atoms): 27 s (192 k-points) and 40 s (375 k-points) on 16 vCPUs (Intel Xeon)."]}}